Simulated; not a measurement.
{"formula": "Y2AuGa", "space_group": "Amm2", "property": "plasma frequency and Fermi velocity", "method": {"name": "r²SCAN", "program": "The DFT code and BoltzTraP2 26.3.1", "known_error": "In our tests on 28 metals, its plasma frequencies missed the measured ones by 13% in the median and were mostly too high, most of all in the magnets Fe and FeSn, at 1.7 and 2.6 times the measured."}, "notes": ["BoltzTraP2 interpolated the bands from 342 irreducible k-points. The sums over the Fermi surface are at 300 K, without spin–orbit coupling. The plasma frequency is Drude's, unscreened. All electrons are taken to have one mean free path λ, which isn't calculated. Correlations that make electrons heavier are left out."], "structure": {"cell": {"a": 4.461, "b": 3.853, "c": 11.091}, "sites": [["Y", "2a", 0, 0, 0], ["Y", "2b", 0.5, 0, 0.2826], ["Au", "2a", 0, 0, 0.7208], ["Ga", "2b", 0.5, 0, 0.5599]], "relaxed_in": "r²SCAN", "starting_structure": "a calculated one from the Open Quantum Materials Database"}, "values": {"plasma_frequency_eV": 3.51, "rms_fermi_velocity_1e5_m_per_s": 4.41, "resistivity_times_mean_free_path_1e-16_ohm_m2": 18.5, "lowest_plasma_frequency_eV": 1.86, "highest_plasma_frequency_eV": 5.29, "resistivity_times_mean_free_path_along_best_axis_1e-16_ohm_m2": 8.81, "resistivity_times_mean_free_path_along_worst_axis_1e-16_ohm_m2": 50.7}, "ground_state": {"method": "r²SCAN", "program": "dft", "energy_above_hull_meV_per_atom": 32, "magnetic_order": "none"}, "notes_on_the_results": {"notes": ["The plasma frequency is 5.29 eV along b, 2.34 along a and 1.86 along c, with a root mean square of 3.51. On their own k-mesh, these sums have 0.58 states per eV and atom at the Fermi level.", "The resistivity times λ is 8.81 × 10⁻¹⁶ Ω m² along b, 34.9 along a and 50.7 along c, with a harmonic mean of 18.5."]}, "run_times": {"this_property": ["r²SCAN single point with band energies, 3 runs (4 atoms, 480 k-points): from 15 s (bands at 136 k-points) to 26 s (bands at 320 k-points) on 4 vCPUs (AMD EPYC), summing to 59 s.", "BoltzTraP2, band interpolation and Boltzmann transport, 2 runs (4 atoms, 5 bands): 4 s (342 irreducible k-points) and 5 s (136 irreducible k-points) on 4 vCPUs.", "Together these used 4.5 vCPU-minutes."]}}